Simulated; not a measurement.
{"formula": "MgCoGaO4", "space_group": "P4_122", "property": "orbital make-up of the electronic states", "method": {"name": "r²SCAN+U (U = 2.3 eV on Co), with Löwdin's projections of the states", "program": "our DFT code", "known_error": "In our tests on eleven compounds of Cr to Ni, VASP's U, which acts on other orbitals than our DFT code's, gave the d states 1 to 9 points more of the valence edge, in one made the lowest empty state another band's, and moved the d states' centre up by up to 0.4 eV and the anion's p down by up to 0.6 in the five where those were compared, while another choice of orbitals often changes a share by 10 to 60% of itself."}, "notes": ["Our DFT code projects the states on free atoms' orbitals, made orthogonal by Löwdin's method, and our own script averages over energy, so counts and shares are approximate.", "A shell's centre is the mean energy of the middle 80% of its filled states, over all its element's atoms, and its marks are the means around their 10% and 90% points. Its count includes its share of the bonds, so a formally empty shell has one too.", "What a shell has below the lowest energy that is counted, as in the 2s bands of N, O and F, is left out, so its count can be short.", "Energies are from the valence-band top, and states are counted down to −12 eV, or −17 for Ga 4s. A shell may have gaps between its marks, so its centre is a mean and needn't be a level. Weight in a distant band can pull a mark far out, and the centre too.", "The U lowers the filled states of the shell that it acts on and raises the empty ones, so these figures depend on its size.", "The shares of the highest filled and the lowest empty state are means over any states that are degenerate with them. Those within 0.3 eV can differ, since a flatter band nearby can outweigh that state.", "The rest of the states lies in shells that aren't named, such as most elements' outer s, or in no orbital, as between the atoms. Most metals' empty p shells aren't projected on, so their neighbours' counts and shares take in part of that weight.", "The remaining notes are on the crystal's structure and ground state.", "In a compound of low-spin Fe, Co or Ni without moments, the gap in r²SCAN+U can be too wide as well as too narrow."], "structure": {"cell": {"a": 5.767, "c": 8.107}, "sites": [["Mg", "4a", 0, 0.2508, 0], ["Co", "4b", 0.5, 0.252, 0], ["Ga", "4c", 0.2534, 0.2534, 0.375], ["O", "8d", 0.017, 0.2628, 0.7485], ["O", "8d", 0.2628, 0.4863, 0.9863]], "relaxed_in": "r²SCAN+U (U = 2.3 eV on Co)", "starting_structure": "a calculated one from the Open Quantum Materials Database"}, "values": {"filled_shells": {"Co 3d": {"electrons_per_atom": 7.1, "centre_eV": -1.96, "lower_mark_eV": -4.7, "upper_mark_eV": -0.4}, "Ga 4s": {"electrons_per_atom": 0.5, "centre_eV": -6.02, "lower_mark_eV": -7.1, "upper_mark_eV": -3.2}, "Ga 4p": {"electrons_per_atom": 0.7, "centre_eV": -4.02, "lower_mark_eV": -5.7, "upper_mark_eV": -1.6}, "O 2p": {"electrons_per_atom": 5.1, "centre_eV": -2.9, "lower_mark_eV": -5.5, "upper_mark_eV": -0.8}}, "shares_within_0.3_eV_of_the_valence_band_top_percent": {"O 2p": 54, "Co 3d": 45, "the rest": 1}, "shares_within_0.3_eV_of_the_conduction_band_bottom_percent": {"Co 3d": 68, "O 2p": 19, "Ga 4s": 4, "Ga 4p": 2, "the rest": 8}, "shares_of_the_highest_filled_state_percent": {"O 2p": 50, "Co 3d": 49, "the rest": 1}, "shares_of_the_lowest_empty_state_percent": {"Co 3d": 64, "O 2p": 18, "Ga 4s": 5, "Ga 4p": 4, "the rest": 9}}, "ground_state": {"method": "r²SCAN+U", "program": "our DFT code", "energy_above_hull_meV_per_atom": 0, "magnetic_order": "none"}, "run_times": {"this_property": ["Our DFT code, r²SCAN+U single point with density of states (28 atoms, 75 k-points, 700-point k-mesh for the density of states): 82 s on 16 vCPUs (Intel Xeon)."]}}